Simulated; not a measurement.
{"formula": "Y2InSn", "space_group": "Amm2", "property": "electric field gradients and quadrupole couplings", "method": {"name": "r²SCAN", "program": "dft", "known_error": "In our tests on 74 crystals, 83 quadrupole couplings of various elements lay typically 10% from the measured ones, and within 25% four times in five, though small ones can be far off."}, "notes": ["The gradients are for atoms at rest. Vzz is the tensor's principal value of largest size. A coupling is the size of eQVzz/h, for the isotope's tabulated quadrupole moment Q (Stone, IAEA, INDC(NDS)-0833, 2021). A site's number counts its element's sites in the structure's order.", "Spin–orbit coupling is left out, which can move the gradients at and beside In and Sn. In our tests it moved some heavy elements' by next to nothing, and Bi's in Bi₂Se₃ by over half."], "caution": "Some of these results are doubtful; see the notes after them.", "structure": {"cell": {"a": 4.293, "b": 4.557, "c": 11.404}, "sites": [["Y", "2a", 0, 0, 0], ["Y", "2b", 0.5, 0, 0.2727], ["In", "2a", 0, 0, 0.7253], ["Sn", "2b", 0.5, 0, 0.5499]], "relaxed_in": "r²SCAN", "starting_structure": "a calculated one from the Open Quantum Materials Database"}, "values": {"sites": {"Y1": {"Vzz_1e21_V_per_m2": -1.19, "asymmetry": 0.93}, "Y2": {"Vzz_1e21_V_per_m2": -1.87, "asymmetry": 0.4}, "In": {"Vzz_1e21_V_per_m2": -10.2, "asymmetry": 0.54, "Vzz_axis": "along b", "isotope": "115In", "quadrupole_coupling_size_MHz": 191, "highest_NQR_line_MHz": 31.1}, "Sn": {"Vzz_1e21_V_per_m2": -9.19, "asymmetry": 0.02}}}, "ground_state": {"method": "r²SCAN", "program": "dft", "energy_above_hull_meV_per_atom": 18, "magnetic_order": "none"}, "notes_on_the_results": {"notes": ["By Löwdin's projections, In's p orbital along the axis of Vzz holds 0.98 electrons, and the two across it 0.78 each on average. These counts move charge from anions to cations, so they compare only between sites with like neighbours, and to about 0.03 electron. In our tests an imbalance of under 0.2 electron followed the gradient poorly.", "At Y1, Y2 and Sn, a coarser mesh of k-points may change the gradient by up to a quarter, or by 0.04 × 10²¹ V/m² where it is small.", "Where the asymmetry is near 1, Vzz's sign and axis say little."]}, "run_times": {"this_property": ["r²SCAN single point with electric field gradients, 2 runs (4 atoms): 13 s (3,600 k-points) and 42 s (9,600 k-points) on 16 vCPUs (AMD EPYC).", "r²SCAN single point (4 atoms, 1,944 k-points): 55 s on 4 vCPUs (AMD EPYC).", "Together these used 18 vCPU-minutes."]}}